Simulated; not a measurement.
{"material": "amorphous SiO₂/largely crystalline HfO₂ with an oxide layer of 50% Pm and 50% Zr, at 3.6×10¹⁴ cations/cm²", "family": "thinner and thicker dipole layers between amorphous silica and largely crystalline hafnia", "design": {"dopant": "Pm", "codopant": "Zr", "share": 50, "cations": 4}, "added_cations_1e14_per_cm2": {"Pm": 1.81, "Zr": 1.81}, "method": "Learned potentials made this structure. NEP89 quenched the two films, and PET-MAD relaxed them, and then, with every mass set to 25 u, melted the middle of the stack at 5000 K, held it at 3200 K for 4.5 ps, cooled it to 1400 K in 9 ps and then to 100 K, and relaxed it. r²SCAN in our DFT code at 500 eV (PAW, Γ point, dipole correction) then relaxed it for up to 12 steps, towards 0.12 eV/Å. Atoms tagged 0 stayed where the potentials put them, and those tagged 2 moved as one body. The undoped stacks' and crystalline oxides' values were calculated beforehand in our DFT code, with the same PAW files. A threshold shift is the vacuum step of a blank, which is the same stack with a layer of HfO₂, less this stack's. The learned potential is poor for open 4f shells, so it melted La in place of Pm, and only the DFT relaxation tells the two apart. There Pm is trivalent, with its 4f electrons held in the core, so their levels are left out of the gap. The blank's layer has as many cations as this one. What HSE06 adds to the blank is taken from a blank with eight. No cell was tested for whether bonds still join the silica to the hafnia.", "check_against_measurements": "At this dose the method failed its check. With La, Al and Y, mean shifts from the blank were 0.165 V off, where predicting no shift gives 0.166, though the three came out in the measured order. From the stack with no layer, which wasn't the check's zero, they were 0.05 V off. The measured values were interpolated or scaled from other doses, and the other elements and quantities are unchecked at this one. No measured shift was compared for Pm. No measured shift was compared for Zr.", "limits": "There is no silicon channel, gate metal or fixed charge, and the layer was put at the interface by hand. The potentials have no explicit long-range electrostatics. PET-MAD's energies favour large dipoles more than r²SCAN's do, so it probably exaggerates differences between layers. The slab's free faces can set its gap. The melt's height is fixed by an assumed volume for each oxide, which the added thickness mostly repeats.", "note": "This is one small glass. Its step scatters from glass to glass by 0.6 to 1.2 V, depending on the layer, so only the mean of many is a prediction. A state's shares are as our DFT code divides it among the atoms, and another division would give other shares.", "caution": "Some of these results are doubtful; see the notes after them.", "zero_of_the_shifts": "The blank only adds HfO₂ to HfO₂, which should shift nothing, yet its vacuum step lies 0.21 ± 0.05 V from that of the stack with no layer, for an unknown cause. So the zero of these shifts is unsure by about that much, and those from the blank were mostly more negative than the measured ones.", "threshold_shift_of_all_cells_V": {"mean": -0.258, "standard_error": 0.069, "cells": 127, "mean_from_the_stack_with_no_layer": -0.045}, "r2SCAN": {"vacuum_step_hafnia_less_silica_eV": -1.426, "slab_gap_eV": 4.497, "highest_filled_state_shares": {"Si": 0.0, "O": 0.96, "Hf": 0.04, "Zr": 0.0, "Pm": 0.0}, "lowest_empty_state_shares": {"Si": 0.0, "O": 0.39, "Hf": 0.6, "Zr": 0.0, "Pm": 0.0}, "threshold_shift_V": 0.274, "largest_force_left_eV_per_angstrom": 0.27, "dopants": {"Pm": {"effective_coordination_number": 4.9, "oxygen_bond_angstrom": 2.377, "share_of_its_oxygens_on_Si": 0.36, "share_of_its_oxygens_on_Hf": 0.82}, "Zr": {"effective_coordination_number": 5.47, "oxygen_bond_angstrom": 2.099, "share_of_its_oxygens_on_Si": 0.82, "share_of_its_oxygens_on_Hf": 0.18}}, "Si_O_Si_bridges": 40, "oxygens_on_one_Si": 16, "O_O_bonds": 0}, "structure_from_the_learned_potentials": {"cell_angstrom": [10.5, 10.5, 28.0], "elements": "Si O O O O Si O Si O O O O O O O O Si O O O O Si Si O Si Si Si Si O O O O O O O O O Si O O O Si Si O O O Si O Si Si Si Si O O Si O O O O O O O Si Si O O Si Si O Si O O Hf O O O Hf O O Hf O Hf Hf Hf O O O Hf Hf Hf O O O O O O O O O O O Hf O Hf Hf O O O Hf Hf O Hf O Hf O O O O O Hf Hf O O O O O Hf O O O O Hf Hf O Hf O O O O O O O Hf Hf O O O O O O Zr Pm Pm O Zr", "tags": "11111001100110100000000001110111011111111100100110011011011010110000000121211111112121121212121212212222112111111121222221222111221221112222122211111111111", "positions_angstrom": [[1.585, 9.314, 11.113], [6.327, 3.816, 11.319], [1.186, 0.511, 17.881], [1.834, 7.853, 10.549], [2.681, 9.742, 12.203], [8.188, 0.898, 6.802], [1.486, 5.811, 5.153], [3.704, 0.52, 11.92], [4.693, 4.868, 13.643], [5.612, 6.841, 7.15], [10.018, 4.666, 8.412], [8.787, 3.412, 10.565], [1.534, 3.75, 13.601], [2.063, 1.444, 7.773], [8.587, 9.011, 10.494], [3.98, 1.221, 5.824], [5.26, 0.381, 6.395], [0.76, 6.857, 7.468], [5.217, 0.581, 7.996], [10.128, 4.132, 5.906], [8.543, 2.496, 7.129], [6.962, 6.324, 7.948], [1.515, 7.2, 6.062], [6.756, 0.891, 5.99], [4.861, 9.972, 9.104], [1.62, 6.355, 11.107], [9.797, 2.184, 10.602], [1.228, 9.744, 16.858], [9.312, 0.175, 5.828], [2.857, 1.895, 12.141], [9.306, 7.951, 14.468], [2.825, 5.987, 12.193], [3.102, 7.544, 6.276], [0.156, 9.388, 11.893], [4.209, 0.238, 10.394], [4.7, 0.495, 13.162], [6.228, 9.372, 9.7], [1.428, 2.283, 12.865], [1.571, 10.403, 9.954], [10.389, 1.749, 9.156], [6.424, 5.528, 9.225], [7.922, 3.979, 11.824], [1.259, 4.335, 5.867], [4.125, 8.691, 8.411], [1.604, 5.495, 9.759], [7.865, 5.227, 7.083], [2.407, 1.551, 6.143], [10.355, 5.637, 15.32], [9.102, 6.666, 15.367], [0.943, 5.465, 8.29], [9.067, 4.085, 7.161], [7.71, 9.152, 9.129], [0.898, 1.006, 13.731], [0.387, 9.993, 7.692], [9.076, 9.959, 11.716], [10.296, 9.868, 16.087], [1.448, 0.438, 5.447], [8.942, 0.931, 11.123], [8.301, 3.439, 13.267], [7.754, 7.709, 8.381], [0.484, 2.555, 11.587], [8.077, 10.421, 8.147], [6.402, 5.38, 10.814], [4.389, 6.159, 12.723], [0.643, 8.482, 5.51], [5.111, 9.277, 6.071], [0.287, 9.986, 6.069], [4.492, 8.036, 6.954], [2.027, 2.975, 5.409], [0.948, 0.635, 8.693], [1.867, 4.512, 7.37], [4.536, 7.489, 13.599], [8.451, 9.654, 21.308], [5.628, 4.708, 16.701], [4.57, 9.647, 22.795], [5.88, 2.703, 18.696], [3.508, 8.179, 15.102], [1.179, 8.286, 17.632], [8.736, 2.608, 19.265], [4.158, 4.139, 15.39], [8.946, 7.346, 16.922], [4.991, 8.128, 18.662], [0.616, 0.893, 22.405], [4.202, 0.907, 15.077], [7.336, 0.905, 21.025], [0.569, 5.926, 18.424], [8.457, 4.385, 17.278], [5.868, 0.9, 22.419], [7.184, 6.02, 17.403], [3.208, 6.138, 21.314], [3.71, 9.637, 19.241], [1.761, 9.64, 22.833], [5.856, 6.067, 18.934], [4.57, 6.142, 22.796], [3.338, 6.156, 19.179], [1.762, 6.138, 22.833], [2.368, 9.918, 15.693], [7.015, 6.154, 22.847], [1.765, 2.639, 22.832], [2.851, 2.514, 15.51], [4.62, 4.398, 20.831], [0.618, 7.891, 22.41], [4.616, 0.895, 20.833], [0.617, 4.39, 22.409], [2.334, 2.29, 17.492], [5.047, 9.618, 15.43], [4.573, 2.65, 22.788], [8.596, 6.202, 19.178], [9.764, 4.326, 18.708], [9.922, 7.74, 18.679], [5.437, 2.464, 15.151], [5.03, 0.869, 18.828], [7.847, 5.63, 11.562], [2.329, 6.28, 17.507], [9.863, 0.905, 20.821], [3.314, 2.621, 19.215], [9.868, 7.899, 20.826], [4.62, 7.89, 20.836], [9.82, 9.654, 22.779], [5.867, 4.4, 22.421], [8.453, 6.154, 21.314], [3.712, 7.725, 17.083], [7.338, 7.902, 21.028], [7.016, 2.651, 22.841], [7.013, 9.651, 22.838], [9.14, 9.613, 18.897], [4.773, 4.322, 18.728], [6.2, 9.838, 18.447], [2.089, 0.89, 21.017], [9.822, 6.148, 22.787], [0.406, 2.885, 17.873], [8.451, 2.654, 21.31], [3.206, 9.641, 21.316], [2.829, 5.966, 15.393], [9.584, 1.074, 18.32], [3.106, 4.31, 17.336], [9.865, 4.402, 20.825], [2.094, 7.889, 21.024], [7.338, 4.407, 21.03], [2.09, 4.39, 21.019], [8.342, 1.16, 16.814], [9.824, 2.65, 22.781], [5.869, 7.898, 22.423], [3.206, 2.642, 21.311], [6.344, 7.78, 17.072], [7.692, 5.878, 15.296], [5.222, 6.312, 11.363], [1.602, 7.946, 14.207], [0.391, 6.154, 12.116], [8.757, 10.028, 13.286], [0.21, 9.544, 14.099], [7.657, 3.257, 15.396], [7.427, 9.501, 16.105], [3.952, 1.031, 17.187], [1.235, 5.706, 13.886]]}, "structure_after_r2SCAN": {"cell_angstrom": [10.5, 10.5, 28.0], "elements": "Si O O O O Si O Si O O O O O O O O Si O O O O Si Si O Si Si Si Si O O O O O O O O O Si O O O Si Si O O O Si O Si Si Si Si O O Si O O O O O O O Si Si O O Si Si O Si O O Hf O O O Hf O O Hf O Hf Hf Hf O O O Hf Hf Hf O O O O O O O O O O O Hf O Hf Hf O O O Hf Hf O Hf O Hf O O O O O Hf Hf O O O O O Hf O O O O Hf Hf O Hf O O O O O O O Hf Hf O O O O O O Zr Pm Pm O Zr", "tags": "11111001100110100000000001110111011111111100100110011011011010110000000121211111112121121212121212212222112111111121222221222111221221112222122211111111111", "positions_angstrom": [[1.569, 9.245, 11.094], [6.623, 3.599, 11.174], [1.229, 0.151, 17.954], [1.745, 7.752, 10.585], [2.729, 9.56, 12.159], [8.188, 0.898, 6.802], [1.486, 5.811, 5.153], [3.848, 0.255, 12.003], [4.578, 4.558, 13.597], [5.612, 6.841, 7.15], [10.018, 4.666, 8.412], [9.276, 3.495, 10.912], [1.394, 3.494, 13.664], [2.063, 1.444, 7.773], [8.625, 9.045, 10.45], [3.98, 1.221, 5.824], [5.26, 0.381, 6.395], [0.76, 6.857, 7.468], [5.217, 0.581, 7.996], [10.128, 4.132, 5.906], [8.543, 2.496, 7.129], [6.962, 6.324, 7.948], [1.515, 7.2, 6.062], [6.756, 0.891, 5.99], [4.861, 9.972, 9.104], [1.559, 6.247, 11.122], [10.007, 2.103, 10.743], [1.24, 9.413, 16.901], [9.312, 0.175, 5.828], [3.054, 1.518, 12.81], [8.992, 7.827, 14.591], [2.756, 5.792, 12.177], [3.102, 7.544, 6.276], [0.167, 9.381, 11.912], [4.197, 0.232, 10.408], [4.984, 0.044, 13.091], [6.23, 9.373, 9.701], [1.456, 1.964, 13.103], [1.583, 10.306, 9.906], [10.406, 1.734, 9.211], [6.535, 5.525, 9.264], [8.085, 3.908, 11.94], [1.259, 4.335, 5.867], [4.125, 8.691, 8.411], [1.596, 5.423, 9.755], [7.865, 5.227, 7.083], [2.407, 1.551, 6.143], [10.279, 5.525, 15.253], [8.95, 6.431, 15.362], [0.943, 5.465, 8.29], [9.067, 4.085, 7.161], [7.708, 9.154, 9.115], [0.754, 0.76, 13.936], [0.387, 9.993, 7.692], [9.089, 9.942, 11.71], [10.278, 9.628, 16.195], [1.448, 0.438, 5.447], [8.978, 0.962, 11.221], [8.297, 3.312, 13.391], [7.754, 7.709, 8.381], [0.866, 2.023, 11.585], [8.077, 10.421, 8.147], [6.499, 5.202, 10.829], [4.326, 5.874, 12.704], [0.643, 8.482, 5.51], [5.111, 9.277, 6.071], [0.287, 9.986, 6.069], [4.492, 8.036, 6.954], [2.027, 2.975, 5.409], [0.948, 0.635, 8.693], [1.867, 4.512, 7.37], [4.46, 7.198, 13.589], [8.463, 9.245, 21.274], [5.625, 4.299, 16.683], [4.583, 9.238, 22.761], [5.868, 2.3, 18.721], [3.437, 7.9, 15.102], [1.145, 7.925, 17.614], [8.773, 2.174, 19.207], [4.123, 3.831, 15.364], [8.849, 7.013, 16.949], [4.938, 7.704, 18.631], [0.629, 0.484, 22.371], [4.175, 0.646, 14.909], [7.348, 0.496, 20.991], [0.544, 5.537, 18.377], [8.431, 3.991, 17.238], [5.88, 0.491, 22.385], [7.161, 5.632, 17.42], [3.22, 5.729, 21.28], [3.703, 9.248, 19.192], [1.774, 9.231, 22.799], [5.848, 5.646, 18.941], [4.583, 5.733, 22.762], [3.335, 5.816, 19.139], [1.775, 5.729, 22.799], [2.353, 9.621, 15.728], [7.028, 5.745, 22.813], [1.778, 2.23, 22.798], [2.827, 2.216, 15.454], [4.633, 3.989, 20.797], [0.631, 7.482, 22.376], [4.629, 0.486, 20.799], [0.63, 3.982, 22.375], [2.316, 1.926, 17.431], [4.99, 9.326, 15.396], [4.586, 2.241, 22.754], [8.595, 5.786, 19.152], [9.749, 3.904, 18.652], [9.899, 7.356, 18.652], [5.411, 2.178, 15.038], [4.989, 0.475, 18.764], [7.843, 5.547, 11.716], [2.296, 5.913, 17.487], [9.876, 0.496, 20.788], [3.286, 2.234, 19.164], [9.88, 7.49, 20.792], [4.633, 7.481, 20.802], [9.833, 9.245, 22.746], [5.88, 3.991, 22.387], [8.466, 5.745, 21.28], [3.658, 7.378, 17.052], [7.351, 7.493, 20.994], [7.029, 2.243, 22.807], [7.026, 9.243, 22.804], [9.12, 9.24, 18.868], [4.769, 3.907, 18.698], [6.166, 9.459, 18.346], [2.102, 0.482, 20.983], [9.834, 5.74, 22.753], [0.366, 2.504, 17.714], [8.464, 2.246, 21.276], [3.219, 9.232, 21.282], [2.755, 5.672, 15.362], [9.543, 0.661, 18.16], [3.098, 3.964, 17.3], [9.878, 3.993, 20.791], [2.106, 7.48, 20.99], [7.35, 3.998, 20.996], [2.102, 3.981, 20.985], [8.197, 0.798, 16.718], [9.836, 2.241, 22.748], [5.882, 7.489, 22.389], [3.218, 2.233, 21.277], [6.249, 7.354, 17.053], [7.618, 5.532, 15.302], [5.18, 5.944, 11.357], [1.469, 7.735, 14.206], [0.33, 6.008, 12.121], [8.708, 9.866, 13.258], [0.024, 9.301, 14.165], [7.57, 2.905, 15.429], [7.23, 9.142, 16.141], [3.994, 0.746, 17.076], [1.173, 5.481, 13.875]]}, "notes_on_the_results": {"known_limit": "Where our DFT code holds a lanthanide's 4f shell in the core, it uses pslibrary's PAW files with an added f projector. That projector was set by agreement with VASP, so a repeat in VASP isn't wholly independent. "}, "run_times": ["melt and quench of 2 cells with the learned potential PET-MAD, 64 runs (155 atoms): 2,363 to 4,359 s each on 4 vCPUs (AMD EPYC, Intel Xeon).", "r²SCAN relaxation in our DFT code, 127 runs (155 atoms): 109 to 729 s each on 16 vCPUs (AMD EPYC, Intel Xeon).", "HSE06 single point in our DFT code, 4 runs (155 atoms): 402 to 594 s each on 16 vCPUs (AMD EPYC)."]}